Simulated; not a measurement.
{"material": "amorphous Ta₀.₅Y₀.₅O₁.₂₂N₀.₅₂ on GaN", "family": "amorphous insulators on GaN and silicon carbide", "design": {"channel": "GaN", "host": "Ta", "guest": "Y", "share": 0.5, "nitrogen": 0.3}, "what": "one cell of amorphous Ta₀.₅Y₀.₅O₁.₂₂N₀.₅₂", "formula": "Ta19Y19N20O46", "method": "Quenched from the melt with the learned potential PET-MAD, which also gave the vibrations, and relaxed with its cell in r²SCAN (our DFT code). The gap with vibrations is from one snapshot, so its difference from the gap at rest is noisy. A gap is at Γ. It passes over one filled level for every 20 anions, and up to as many empty ones that are spread over fewer than ten atoms. The optical permittivity is from r²SCAN in VASP.", "check_against_measurements": {"summary": "Barriers for holes were compared with 18 photoemission values from three groups, mostly of simple oxides on GaN. A change of insulator within one group's values was 0.63 eV off, against 1.03 eV for predicting no change, but among the metal oxides alone it was hardly better than predicting no change. Barriers for electrons failed the same check (1.6 eV off, no better than no change), and oxynitrides, the interface's own dipole and the other properties are unchecked.", "properties": {"barrier for holes": {"bar": "missed, with an error in a change of 0.63 eV, where 0.5 was allowed and predicting no change gives 1.03", "least_change_taken_as_resolved": "0.65 eV"}}, "failed": {"barrier for electrons": "an error in a change of 1.63 eV, against a bar of 0.50 and 1.60 for predicting no change"}}, "known_limit": "Against 12 measured cases on GaN and SiC, ten of this method's conduction edges were within about 0.8 eV, as often high as low. MgO's was about 3 eV too low, and that of an oxide of Al and Ti 1.5 eV too high. So a change in the barrier for electrons between insulators was no better than predicting none.", "caveats": ["By our own rule, a cell is partly crystallised if its cations' strongest Bragg peak is over half a perfect crystal's. Glassy ones have 0.15 to 0.4 of it, and some lie between.", "The hybrid's gaps of these glasses can miss those of real films by about 2 eV either way. Silica's is 9.9 eV against a measured 8.9 (Afanas'ev and Stesmans, 2000), and MgO's barriers on GaN are 2.3 eV for holes and 0.1 for electrons, against a measured 1.2 and 2.8 (Supardan and colleagues, 2019)."], "quench_ps": 14.4, "partly_crystallised": false, "density_g_cm3": 7.071, "optical_permittivity_zz": 5.007, "gap_ev": {"r2scan": 3.082, "hse06": 3.877, "dielectric_dependent_pbe0": 4.233, "dielectric_dependent_pbe0_with_vibrations": 4.134}, "cations": {"Ta": {"anions_around": 5.526, "median_bond_angstrom": 1.99}, "Y": {"anions_around": 6.895, "median_bond_angstrom": 2.349}}, "largest_force_left_ev_angstrom": 0.042, "structure_from_learned_potential": {"lattice_angstrom": [[11.295, 0.0, 0.0], [0.0, 11.295, 0.0], [0.0, 0.0, 11.295]], "sites_fractional": [["O", 0.683, 0.5425, 0.9594], ["O", 0.3778, 0.5647, 0.7677], ["O", 0.3584, 0.2857, 0.3686], ["O", 0.7212, 0.0444, 0.4746], ["N", 0.1154, 0.3356, 0.2906], ["O", 0.7844, 0.8703, 0.2807], ["Y", 0.8829, 0.7755, 0.4202], ["Y", 0.2018, 0.7525, 0.3506], ["Y", 0.5292, 0.4164, 0.5947], ["O", 0.8142, 0.0087, 0.0179], ["Ta", 0.0845, 0.1926, 0.1933], ["O", 0.7154, 0.1567, 0.6751], ["N", 0.6304, 0.7747, 0.0145], ["Y", 0.2531, 0.5973, 0.6136], ["Y", 0.2601, 0.5044, 0.9081], ["O", 0.6686, 0.394, 0.7436], ["Ta", 0.1989, 0.992, 0.9939], ["O", 0.8597, 0.6327, 0.5558], ["N", 0.464, 0.2519, 0.6985], ["O", 0.0849, 0.6656, 0.4821], ["Ta", 0.3148, 0.1897, 0.7516], ["Ta", 0.978, 0.524, 0.4857], ["Ta", 0.6414, 0.9519, 0.3368], ["O", 0.5284, 0.2631, 0.9475], ["N", 0.4782, 0.2053, 0.1724], ["N", 0.4089, 0.8384, 0.9063], ["Ta", 0.7606, 0.4812, 0.2988], ["O", 0.6892, 0.7196, 0.776], ["O", 0.2925, 0.9347, 0.1353], ["N", 0.3529, 0.0954, 0.9156], ["Ta", 0.8378, 0.04, 0.6172], ["O", 0.3843, 0.6252, 0.0246], ["O", 0.9911, 0.3019, 0.0905], ["N", 0.4833, 0.8575, 0.6681], ["Y", 0.038, 0.4831, 0.1837], ["N", 0.6951, 0.3356, 0.2424], ["Ta", 0.4528, 0.971, 0.8217], ["N", 0.1348, 0.047, 0.8353], ["O", 0.3775, 0.4945, 0.4942], ["Ta", 0.53, 0.3098, 0.2954], ["N", 0.9897, 0.3157, 0.8399], ["N", 0.2188, 0.549, 0.2748], ["O", 0.8462, 0.5026, 0.137], ["Y", 0.7837, 0.5559, 0.7189], ["Y", 0.8502, 0.4018, 0.9685], ["Ta", 0.2356, 0.4048, 0.387], ["Ta", 0.9971, 0.694, 0.9409], ["N", 0.8844, 0.7474, 0.0505], ["O", 0.9095, 0.5651, 0.8684], ["O", 0.9532, 0.1127, 0.2798], ["Y", 0.5423, 0.1045, 0.5733], ["O", 0.1382, 0.5106, 0.757], ["Ta", 0.3571, 0.5496, 0.1747], ["Y", 0.9547, 0.1375, 0.9211], ["N", 0.1326, 0.4427, 0.5193], ["N", 0.6362, 0.8021, 0.4467], ["O", 0.0362, 0.8587, 0.315], ["O", 0.1796, 0.1146, 0.3151], ["O", 0.9223, 0.4314, 0.6271], ["O", 0.4773, 0.4732, 0.2607], ["O", 0.9375, 0.9175, 0.5447], ["O", 0.8816, 0.3956, 0.3944], ["Y", 0.6516, 0.1168, 0.0679], ["Ta", 0.7285, 0.6571, 0.0728], ["O", 0.7299, 0.9104, 0.6668], ["N", 0.0616, 0.0509, 0.0723], ["O", 0.9247, 0.5947, 0.3294], ["Y", 0.0624, 0.0239, 0.4297], ["O", 0.3258, 0.4075, 0.0823], ["Ta", 0.0629, 0.3692, 0.7058], ["Y", 0.5159, 0.6683, 0.8611], ["O", 0.5821, 0.2583, 0.4519], ["Y", 0.8046, 0.2059, 0.3774], ["O", 0.6497, 0.4911, 0.4275], ["O", 0.5419, 0.9509, 0.1987], ["O", 0.9101, 0.0153, 0.7705], ["O", 0.348, 0.7331, 0.4951], ["Y", 0.9218, 0.9314, 0.1582], ["O", 0.5814, 0.6155, 0.6095], ["N", 0.6039, 0.0398, 0.8633], ["Ta", 0.3749, 0.2429, 0.0196], ["N", 0.1953, 0.8237, 0.6764], ["Y", 0.5178, 0.6385, 0.4031], ["O", 0.2436, 0.9329, 0.4388], ["O", 0.9314, 0.1501, 0.5292], ["O", 0.1029, 0.5785, 0.0204], ["O", 0.6715, 0.624, 0.2335], ["O", 0.2433, 0.1765, 0.1083], ["Y", 0.4484, 0.819, 0.0956], ["Ta", 0.6426, 0.2346, 0.8161], ["Y", 0.3572, 0.0665, 0.2736], ["Ta", 0.6244, 0.7843, 0.6171], ["O", 0.1827, 0.2514, 0.6656], ["Ta", 0.32, 0.8855, 0.5847], ["O", 0.7087, 0.0916, 0.2548], ["O", 0.9402, 0.7875, 0.8018], ["N", 0.1223, 0.8339, 0.9376], ["O", 0.2882, 0.3145, 0.8822], ["O", 0.3976, 0.7037, 0.2512], ["Ta", 0.0778, 0.897, 0.782], ["O", 0.4891, 0.0123, 0.4131], ["Y", 0.7565, 0.8866, 0.873], ["N", 0.7613, 0.2319, 0.9307], ["N", 0.3524, 0.0401, 0.6672]]}, "structure_after_r2scan": {"lattice_angstrom": [[11.128, 0.196, 0.094], [0.196, 11.453, -0.119], [0.094, -0.119, 11.324]], "sites_fractional": [["O", 0.6871, 0.5352, 0.9613], ["O", 0.3793, 0.5669, 0.7605], ["O", 0.365, 0.2849, 0.3702], ["O", 0.7228, 0.0427, 0.4777], ["N", 0.1203, 0.3381, 0.2878], ["O", 0.7933, 0.8739, 0.2837], ["Y", 0.8917, 0.7725, 0.4195], ["Y", 0.2074, 0.754, 0.3561], ["Y", 0.5288, 0.4259, 0.5886], ["O", 0.8241, 0.0084, 0.019], ["Ta", 0.082, 0.1868, 0.1936], ["O", 0.7072, 0.1518, 0.6829], ["N", 0.621, 0.7669, 0.0101], ["Y", 0.2481, 0.6012, 0.6116], ["Y", 0.2644, 0.5055, 0.9033], ["O", 0.6703, 0.3994, 0.7416], ["Ta", 0.21, 0.9712, 0.9824], ["O", 0.859, 0.6335, 0.5558], ["N", 0.4645, 0.2608, 0.6951], ["O", 0.0816, 0.6661, 0.4792], ["Ta", 0.3191, 0.1941, 0.7492], ["Ta", 0.9764, 0.5206, 0.483], ["Ta", 0.643, 0.9533, 0.3369], ["O", 0.5262, 0.2638, 0.9431], ["N", 0.4834, 0.2097, 0.1659], ["N", 0.3744, 0.8592, 0.9208], ["Ta", 0.7627, 0.4778, 0.2933], ["O", 0.6869, 0.7199, 0.7777], ["O", 0.2915, 0.9436, 0.1402], ["N", 0.3454, 0.1022, 0.9131], ["Ta", 0.8352, 0.0337, 0.6194], ["O", 0.3806, 0.6303, 0.0208], ["O", 0.9909, 0.2948, 0.0898], ["N", 0.4766, 0.8367, 0.6916], ["Y", 0.0439, 0.4811, 0.179], ["N", 0.7018, 0.3346, 0.234], ["Ta", 0.4491, 0.974, 0.8302], ["N", 0.1334, 0.0319, 0.834], ["O", 0.3793, 0.5013, 0.4903], ["Ta", 0.5347, 0.3109, 0.2899], ["N", 0.9952, 0.3111, 0.8356], ["N", 0.2189, 0.5506, 0.2734], ["O", 0.8489, 0.5023, 0.1355], ["Y", 0.7838, 0.5588, 0.7206], ["Y", 0.8531, 0.3989, 0.9679], ["Ta", 0.2383, 0.4063, 0.3812], ["Ta", 0.9938, 0.688, 0.9386], ["N", 0.8774, 0.7437, 0.0496], ["O", 0.9105, 0.5601, 0.8679], ["O", 0.9505, 0.1115, 0.2805], ["Y", 0.5428, 0.1152, 0.5676], ["O", 0.1388, 0.5104, 0.7558], ["Ta", 0.3572, 0.5532, 0.1703], ["Y", 0.9628, 0.1352, 0.9225], ["N", 0.1351, 0.4447, 0.5177], ["N", 0.6314, 0.8081, 0.4504], ["O", 0.0423, 0.8577, 0.314], ["O", 0.1777, 0.1156, 0.3203], ["O", 0.923, 0.4322, 0.626], ["O", 0.4749, 0.4697, 0.2537], ["O", 0.942, 0.9132, 0.5488], ["O", 0.8778, 0.395, 0.3962], ["Y", 0.6586, 0.124, 0.0631], ["Ta", 0.724, 0.6532, 0.0712], ["O", 0.7234, 0.9103, 0.6692], ["N", 0.0764, 0.0511, 0.0748], ["O", 0.9257, 0.5883, 0.3276], ["Y", 0.0618, 0.0236, 0.4297], ["O", 0.3247, 0.4139, 0.0748], ["Ta", 0.0653, 0.37, 0.7044], ["Y", 0.4994, 0.6867, 0.8524], ["O", 0.5919, 0.2634, 0.4484], ["Y", 0.7988, 0.2057, 0.3822], ["O", 0.6434, 0.4886, 0.4187], ["O", 0.5416, 0.9441, 0.2045], ["O", 0.9082, 0.0087, 0.7725], ["O", 0.3525, 0.7354, 0.4997], ["Y", 0.933, 0.9265, 0.1539], ["O", 0.5908, 0.6151, 0.605], ["N", 0.5983, 0.0214, 0.8873], ["Ta", 0.3699, 0.2472, 0.0216], ["N", 0.1953, 0.8187, 0.6792], ["Y", 0.5205, 0.6432, 0.4004], ["O", 0.2408, 0.9318, 0.453], ["O", 0.9266, 0.1448, 0.535], ["O", 0.1049, 0.5777, 0.0172], ["O", 0.6675, 0.6229, 0.2327], ["O", 0.2503, 0.1927, 0.1233], ["Y", 0.4444, 0.8206, 0.102], ["Ta", 0.6423, 0.2519, 0.8119], ["Y", 0.3605, 0.0767, 0.2712], ["Ta", 0.6245, 0.7827, 0.6201], ["O", 0.1862, 0.2483, 0.6595], ["Ta", 0.3214, 0.883, 0.5943], ["O", 0.6996, 0.0948, 0.2595], ["O", 0.9343, 0.7782, 0.8006], ["N", 0.1121, 0.8277, 0.9377], ["O", 0.2859, 0.3164, 0.8796], ["O", 0.394, 0.7046, 0.2518], ["Ta", 0.0675, 0.8901, 0.7801], ["O", 0.4884, 0.0224, 0.4131], ["Y", 0.7549, 0.8817, 0.8809], ["N", 0.7635, 0.2329, 0.9234], ["N", 0.3664, 0.0405, 0.6701]]}, "run_times": ["r²SCAN and HSE06 on the channel's crystal in our DFT code (4 atoms): 11 s on 16 vCPUs (Intel Xeon).", "melt, quench and vibrations of the glass with PET-MAD, 6 runs (104 atoms): 2,292 to 4,140 s each on 4 vCPUs (AMD EPYC).", "r²SCAN relaxation of the glass in our DFT code, 6 runs (104 atoms): 187 to 1,964 s each on 16 vCPUs (AMD EPYC, Intel Xeon).", "levels of the glass in our DFT code, once with HSE06 and twice with dielectric-dependent PBE0, 6 runs (104 atoms): 296 to 959 s each on 16 vCPUs (AMD EPYC, Intel Xeon).", "melt and quench of the insulator on the channel with PET-MAD, 10 runs (280 atoms): 1,404 to 2,167 s each on 16 vCPUs (AMD EPYC).", "r²SCAN relaxation of the stack in our DFT code, 10 runs (370 atoms): 346 to 1,649 s each on 16 vCPUs (AMD EPYC, Intel Xeon)."]}